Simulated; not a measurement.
{"formula": "CaAgScS3", "space_group": "Cmcm", "property": "spin–orbit splittings at the band edges", "method": {"name": "r²SCAN with spin–orbit coupling", "program": "dft", "known_error": "In our tests on 11 semiconductors with no atom heavier than tellurium, r²SCAN's split-off energies were typically 5% under the measured ones (in Carrier and Wei, arXiv:cond-mat/0403409), while its gaps are usually too narrow, and its spin splittings have had only one test against measurement (Sakano et al., arXiv:1205.3005)."}, "notes": ["The bands, and so the gap, were made self-consistent with spin–orbit coupling, with no atom moved.", "The crystal has an inversion, which with time reversal keeps every level twofold, so no band's spins are split.", "Coordinates of k are in the reciprocal axes of the conventional cell.", "The remaining notes are on the crystal's structure and ground state.", "r²SCAN puts Cu's and Ag's filled d levels too high, so such a compound's gap is typically 0.6 to 1.1 eV too narrow, and can close."], "structure": {"cell": {"a": 3.831, "b": 12.755, "c": 10.016}, "sites": [["Ag", "4c", 0, 0.4726, 0.25], ["Ca", "4c", 0, 0.7551, 0.25], ["Sc", "4a", 0, 0, 0], ["S", "4c", 0, 0.0963, 0.25], ["S", "8f", 0, 0.3628, 0.0509]], "relaxed_in": "r²SCAN", "starting_structure": "a calculated one from the Open Quantum Materials Database"}, "values": {"r²SCAN_gap_without_the_coupling_eV": 1.59, "r²SCAN_gap_with_the_coupling_eV": 1.59, "valence_top_at": "Γ", "conduction_bottom_at": "zone-boundary point k = (0, 1, 0)", "valence_spin_splitting_meV": 0, "valence_spin_splitting_coefficient_α_eV_Å": 0, "conduction_spin_splitting_meV": 0, "conduction_spin_splitting_coefficient_α_eV_Å": 0}, "ground_state": {"method": "r²SCAN", "program": "dft", "energy_above_hull_meV_per_atom": 125, "magnetic_order": "none"}, "notes_on_the_results": {"notes": ["Without the coupling, the valence edge at Γ has three levels within 255 meV. With it, the second pair of levels there lies 58 meV lower than the first, and the third 256 meV lower. The closest fit to one threefold level has a split-off energy of under 1 meV. That doesn't count as a value, since unrelated levels can fit so small an energy by chance.", "Without the coupling, the conduction edge isn't a threefold level that lies clear of the other bands, so it gets no split-off energy."]}, "run_times": {"this_property": ["r²SCAN+SOC single point with band energies (12 atoms, 48 k-points, with a search for the band edges over many further k-points): 8 s on 16 vCPUs (AMD EPYC)."]}}